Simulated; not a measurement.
{"formula": "Bi2Ti4O11", "space_group": "C2/c", "property": "Seebeck coefficient against doping and temperature", "of": {"carriers": "electrons"}, "method": {"name": "Boltzmann equation at a constant relaxation time, on HSE06's bands with spin–orbit coupling, as our own script fitted them to its levels and r²SCAN's", "program": "The DFT code and BoltzTraP2 26.3.1", "known_error": "In our only tests with gaps over 1 eV in r²SCAN, on three oxides and TiCoSb, whose gaps reach 2.2 eV, it fell short of all 14 measured coefficients, typically by a third."}, "notes": ["BoltzTraP2 interpolated the bands from 192 k-points that symmetry leaves distinct, and misses further points near the edges by about 2 meV.", "Each mass is that of one parabolic band with as many electrons and the same conductivity or Seebeck coefficient.", "While one sign of carrier conducts, the coefficient depends on how the relaxation time changes with energy, and not on its length. The second set of values has scattering in proportion to the density of states, which in doped crystals missed measurements by more, nearly always falling short, and sometimes had the wrong sign.", "The highest power factor is sought among the dopings of 10¹⁷ to 10²¹ per cm³ that give the coefficient the carriers' own sign, and leave the Fermi level within 0.5 eV of the gap.", "Doping only moves the Fermi level in the static crystal's bands, which is crude at 10²¹ per cm³. Phonon drag and polarons are left out, and whether the crystal can be so doped or so heated isn't calculated."], "caution": "Some of these results are doubtful; see the notes after them.", "structure": {"cell": {"a": 14.673, "b": 3.805, "c": 15, "beta": 93.01}, "sites": [["Bi", "8f", 0.1788, 0.1717, 0.3197], ["Ti", "8f", 0.0522, 0.2508, 0.6403], ["Ti", "8f", 0.1464, 0.26, 0.0171], ["O", "4e", 0, 0.7718, 0.25], ["O", "8f", 0.054, 0.2496, 0.9254], ["O", "8f", 0.0786, 0.2519, 0.1285], ["O", "8f", 0.1376, 0.2469, 0.5345], ["O", "8f", 0.1839, 0.259, 0.7228], ["O", "8f", 0.2308, 0.2335, 0.9171]], "relaxed_in": "r²SCAN", "starting_structure": "a measured one from the Crystallography Open Database"}, "values": {"net_doping_per_cm3": [1e+18, 1e+19, 1e+20, 1e+21], "seebeck_coefficient_microvolt_per_K": {"300 K": [-592, -395, -210, -68], "600 K": [-692, -494, -299, -121], "900 K": [-741, -543, -346, -158]}, "seebeck_coefficient_with_scattering_by_density_of_states_microvolt_per_K": {"300 K": [-520, -323, -140, -47], "600 K": [-630, -433, -241, -92], "900 K": [-690, -492, -297, -121]}, "seebeck_coefficient_by_axis_microvolt_per_K": {"best conducting": {"300 K": [-610, -413, -227, -76], "600 K": [-704, -506, -310, -124], "900 K": [-745, -547, -349, -156]}, "second": {"300 K": [-542, -344, -156, -18], "600 K": [-635, -437, -243, -79], "900 K": [-703, -505, -310, -152]}, "third": {"300 K": [-577, -379, -188, -36], "600 K": [-673, -475, -282, -144], "900 K": [-756, -558, -363, -192]}}, "conductivity_over_relaxation_time_1e18_per_ohm_m_s": {"300 K": [0.016, 0.16, 1.5, 11], "600 K": [0.012, 0.12, 1.2, 10], "900 K": [0.011, 0.1, 1.0, 9.2]}, "conductivity_over_relaxation_time_by_axis_1e18_per_ohm_m_s": {"best conducting": {"300 K": [0.033, 0.33, 3.2, 29], "600 K": [0.029, 0.29, 2.9, 26], "900 K": [0.026, 0.26, 2.6, 23]}, "second": {"300 K": [0.011, 0.11, 0.87, 3.4], "600 K": [0.0054, 0.054, 0.49, 2.7], "900 K": [0.0037, 0.036, 0.35, 2.5]}, "third": {"300 K": [0.0036, 0.036, 0.33, 1.4], "600 K": [0.0024, 0.023, 0.22, 1.6], "900 K": [0.002, 0.02, 0.19, 1.7]}}, "fermi_level_above_the_conduction_band_bottom_eV": {"300 K": [-0.12, -0.06, 0.01, 0.13], "600 K": [-0.29, -0.17, -0.05, 0.11], "900 K": [-0.5, -0.32, -0.13, 0.08]}, "conductivity_mass_in_electron_masses": {"300 K": [1.8, 1.8, 1.9, 2.5], "600 K": [2.3, 2.3, 2.3, 2.8], "900 K": [2.7, 2.7, 2.7, 3.1]}, "seebeck_mass_in_electron_masses": {"300 K": [2.1, 2.1, 2.3, 2.3], "600 K": [2.3, 2.3, 2.3, 2.3], "900 K": [2.3, 2.3, 2.3, 2.2]}, "highest_power_factor_over_relaxation_time_1e10_W_per_m_K2_s": {"300 K": 7.8, "600 K": 16, "900 K": 23}, "doping_at_that_power_factor_per_cm3": {"300 K": 3e+20, "600 K": 5e+20, "900 K": 8e+20}, "seebeck_coefficient_at_that_power_factor_microvolt_per_K": {"300 K": -132, "600 K": -166, "900 K": -172}, "gap_of_these_bands_eV": 3.59}, "ground_state": {"method": "r²SCAN", "program": "dft", "energy_above_hull_meV_per_atom": 0, "magnetic_order": "none"}, "notes_on_the_results": {"notes": ["The bands are r²SCAN's, corrected by a fit to HSE06's own levels at 48 k-points. Near the edges the fit misses a point that is left out of it by about 18 meV, on average.", "The bands have a gap of 3.59 eV, against a gap of 2.55 eV in r²SCAN with spin–orbit coupling.", "Within 0.3 eV of their bottom, the conduction bands have minima at Γ (one valley) and at the zone-boundary point k = (1, 0, 0) (one valley, 0.17 eV higher). Here k is in the reciprocal axes of the conventional cell. Near the conduction band's bottom the fit misses one of HSE06's own levels by 57 meV, so a valley there may be only the fit's, and the electrons' masses and coefficients may be well off. Valleys with a barrier of under 15 meV between them count as one.", "The values without an axis are for grains of all orientations side by side. In so low a symmetry the axes are the conductivity's principal ones, which are found anew at each doping and temperature. It can conduct under 5% as well along the third as it does at best, so the coefficient there is of little use.", "The remaining notes are on the crystal's structure and ground state.", "Without spin–orbit coupling, a wide gap in r²SCAN of an oxide of Bi is typically within about 10% of the measured edge of absorption."]}, "run_times": {"this_property": ["r²SCAN+SOC single point with band energies, 8 runs (34 atoms, 24 k-points): from 25 s (bands at 6 k-points) to 74 s (bands at 48 k-points) on 16 vCPUs (AMD EPYC), summing to 7.6 min.", "Gaussian-process model of a hybrid's correction to the bands, 4 runs: 2 to 3 s each on 4 vCPUs (AMD EPYC), summing to 11 s.", "HSE06+SOC single point with band energies, 7 runs (34 atoms, 15 k-points, bands at 6 k-points, light settings): 1.9 to 2.5 min each on 32 vCPUs (AMD EPYC), summing to 15 min.", "BoltzTraP2, band interpolation and Boltzmann transport (34 atoms, 28 bands, 192 irreducible k-points): 8 s on 4 vCPUs (AMD EPYC).", "BoltzTraP2, band interpolation and search for valleys (34 atoms, 28 bands, 192 irreducible k-points): 3 s on 4 vCPUs (AMD EPYC).", "Together these used 10 vCPU-hours."]}}